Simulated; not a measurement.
{"formula": "InCrF3", "space_group": "P-1", "property": "band gap and magnetic moments under pressure", "method": {"name": "r²SCAN+U+rVV10 (U = 1 eV on Cr), from cells of slightly less and more volume with the shape and atoms relaxed, at 0 K", "program": "dft", "known_error": "In our tests of r²SCAN on nine mostly stiff crystals without moments, the gap's dE/d ln V was on average 1.0 eV from the measured one and its dE/dP 7 meV per GPa, though a soft crystal's error per GPa can be many times that, and those tests say nothing of a magnet's slopes."}, "notes": ["The remaining notes are on the crystal's structure and ground state.", "In our tests on five chlorides and bromides, the gap in r²SCAN with a U was up to 1.5 eV too narrow. We have tested no fluoride, whose gap may be several eV too narrow.", "r²SCAN+U+rVV10 can choose the wrong magnetic order, or give one to a crystal that really has none."], "caution": "The crystal's structure or ground state is in some doubt; see the notes after the results.", "structure": {"cell": {"a": 4.99, "b": 5.039, "c": 6.471, "alpha": 74.56, "beta": 85.32, "gamma": 80.86}, "sites": [["In", "2i", 0.1441, 0.2392, 0.3847], ["Cr", "2i", 0.4194, 0.7139, 0.1267], ["F", "2i", 0.2324, 0.0919, 0.0508], ["F", "2i", 0.3451, 0.6442, 0.8508], ["F", "2i", 0.497, 0.8015, 0.3855]], "relaxed_in": "r²SCAN+U+rVV10 (U = 1 eV on Cr)", "starting_structure": "a calculated one from the Alexandria database"}, "values": {"gap_slope_with_pressure_meV_per_GPa": -111, "gap_slope_with_log_volume_eV": 2.45, "least_direct_gap_slope_with_log_volume_eV": 3.24, "log_moment_slope_with_log_volume": 0.23, "hydrostatic_bulk_modulus_GPa": 22.0}, "ground_state": {"method": "r²SCAN+U+rVV10", "program": "dft", "energy_above_hull_meV_per_atom": 154, "band_gap_eV": 1.32, "magnetic_order": "antiferromagnetic"}, "notes_on_the_results": {"notes": ["With 2% less and more volume (steps of 0.02 in ln V), and the shape and atoms relaxed, in the same magnetic order, the pressure changes by +0.49 and −0.40 GPa, which is a bulk modulus of 22.0 GPa. Each 1% of volume changes a by 0.56%, b by 0.12% and c by 0.23%, and the angles too.", "The r²SCAN+U+rVV10 gap changes by −46 meV when squeezed and by +52 meV when stretched, so dE/d ln V is 2.45 eV and dE/dP is −111.2 meV per GPa.", "The least direct gap changes by −63 meV when squeezed and by +67 meV when stretched, so its dE/d ln V is 3.24 eV and its dE/dP is −146.9 meV per GPa.", "The integral of the spin density's size, which is 0.80 μB per atom, changes by −0.48% when squeezed and by +0.45% when stretched, so d ln m/d ln V is 0.23.", "The remaining notes are on the crystal's structure and ground state.", "The crystal's relaxation began in space group C2/m with 10 atoms in the primitive cell, and didn't keep that symmetry.", "The pattern of the opposed spins is in doubt, since the order that was lowest in rougher runs seems to lack a change of structure by which the ground state gained.", "Against the structure on which the magnetic orders were first compared, the lowest one's relaxation strains the crystal by up to 21.1% and shifts atoms by up to 0.75 Å."]}, "run_times": {"this_property": ["r²SCAN+U+rVV10 relaxation in a fixed cell, 9 runs (20 atoms, 140 k-points, spin-polarised): from 48 s (1 step) to 2.5 min (6 steps) on 16 vCPUs (AMD EPYC), summing to 17 min.", "r²SCAN+U+rVV10 single point, 3 runs (10 atoms, 280 k-points, spin-polarised): 19 to 21 s each on 16 vCPUs (AMD EPYC), summing to 61 s.", "r²SCAN+U+rVV10 single point with band energies, 3 runs (10 atoms, 280 k-points, spin-polarised): from 22 s (bands at 108 k-points) to 26 s (bands at 94 k-points) on 16 vCPUs (AMD EPYC), summing to 73 s.", "Together these used 5.2 vCPU-hours."]}}